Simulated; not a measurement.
{"formula": "Sr8Mn3N9", "space_group": "P2_1/c", "property": "relaxed structure and formation energy", "method": {"name": "r²SCAN", "program": "dft", "known_error": "On compounds other than oxides and halides in our tests, it missed measured formation enthalpies by 0.06 eV per atom and volumes by 1.6% on average. Its competing phases and elements may have used any of our builds. Put on one zero, their energies agreed within 0.13 meV per atom in nine of ten, but about one magnetic run in fifty ended in another state."}, "notes": ["The hull is built from a list of measured and predicted phases of these elements, in the same method. Most of those were relaxed by a learned potential and then loosely by DFT, which in a few left the potential's cell as it was.", "In our tests the cohesive energies of 22 transition metals missed by 0.4 eV per atom on average, and a compound carries its elements' errors in proportion.", "A label such as Sr1 counts that element's sites, in the structure's order.", "The formation energy is relative to fcc Sr (ferromagnetic in r²SCAN, unlike the real metal; the moments lower that metal by about 8 meV per Sr atom), antiferromagnetic δ-Mn (lower in r²SCAN than its usual form) and N₂ molecules.", "Our list of phases has no other structure of this formula, so none was compared.", "Its gap is called direct or indirect in the zone of the magnetic cell, which is twice as large as the crystal's primitive cell and folds its bands.", "r²SCAN can choose the wrong magnetic order, or give one to a crystal that really has none."], "caution": "Some of these results are doubtful; see the notes after them.", "values": {"formation_energy_eV_per_atom": -0.891, "energy_above_hull_meV_per_atom": 4, "cohesive_energy_eV_per_atom": 4.25, "band_gap_eV": 0.28, "gap_is_direct": false, "least_direct_gap_eV": 0.36, "density_g_per_cm3": 4.54, "volume_Å3_per_atom": 18.14, "magnetic_order": "antiferromagnetic", "kind_of_order_is_decided_in_this_method": true, "net_moment_μB_per_formula_unit": 0.0, "dimensions_of_bonding": 3, "is_polar": false, "nearest_neighbours_Å": {"Mn–N": 1.68, "Sr–N": 2.55}, "neighbours": {"Sr1": "5 N at 2.55 to 2.89 Å", "Sr2, Sr3 and Sr6": "5 N at 2.58 to 2.80 Å [more N from 3.36 Å]", "Sr4": "7 N at 2.68 to 3.03 Å", "Sr5 and Sr7": "6 N at 2.61 to 2.92 Å", "Sr8": "5 N at 2.55 to 2.78 Å", "Mn1 and Mn3": "3 N at 1.68 to 1.77 Å [MnN₃ trigonal plane]", "Mn2": "3 N (2 at 1.75 and 1 at 1.79 Å) [MnN₃ trigonal plane]", "N1, N2, N3, N4, N5, N7, N8 and N9": "1 Mn at 1.68 to 1.79 Å and 5 Sr at 2.55 to 2.89 Å", "N6": "1 Mn at 1.68 Å and 4 Sr at 2.55 to 3.03 Å"}, "shortest_distances_of_other_pairs_Å": {"Sr–Mn": 3.05, "Sr–Sr": 3.4}, "lowest_mixture_of_other_formulas": [{"formula": "Sr3MnN3", "space_group": "P6_3/m", "share_of_atoms": 0.7, "formation_energy_eV_per_atom": -0.883, "structure_is_from": "the Materials Project"}, {"formula": "Sr2MnN3", "space_group": "P-1", "share_of_atoms": 0.3, "formation_energy_eV_per_atom": -0.923, "structure_is_by_analogy": true}], "energy_above_that_mixture_meV_per_atom": 4}, "measured": ["Measured at 295 K: a = 7.598 Å, b = 10.669 Å, c = 18.943 Å and β = 106.16° (Bendyna et al., Zeitschrift für Kristallographie - New Crystal Structures 223, 185, 2008; COD 8102989). The relaxed volume is 1.6% smaller. In the measured cell, the relaxed fractional coordinates put every atom within 0.09 Å of its measured place.", "Measured: volume 18.43 Å³/atom (293 K, diffraction)."], "structure": {"cell": {"a": 7.545, "b": 10.633, "c": 18.863, "beta": 106.42}, "sites": [["Sr", "4e", 0.0116, 0.1202, 0.1463], ["Sr", "4e", 0.0725, 0.6216, 0.1431], ["Sr", "4e", 0.1921, 0.1288, 0.5507], ["Sr", "4e", 0.2171, 0.878, 0.0669], ["Sr", "4e", 0.2529, 0.6318, 0.7706], ["Sr", "4e", 0.274, 0.1262, 0.7805], ["Sr", "4e", 0.4778, 0.627, 0.4172], ["Sr", "4e", 0.4795, 0.1252, 0.4237], ["Mn", "4e", 0.2028, 0.1286, 0.9374], ["Mn", "4e", 0.2027, 0.6209, 0.9308], ["Mn", "4e", 0.4573, 0.6268, 0.2529], ["N", "4e", 0.0036, 0.6268, 0.8522], ["N", "4e", 0.0253, 0.1391, 0.8535], ["N", "4e", 0.1501, 0.1264, 0.0183], ["N", "4e", 0.1715, 0.6193, 0.0192], ["N", "4e", 0.256, 0.616, 0.2829], ["N", "4e", 0.3499, 0.0553, 0.197], ["N", "4e", 0.4254, 0.7297, 0.1831], ["N", "4e", 0.421, 0.1193, 0.9326], ["N", "4e", 0.4285, 0.6241, 0.9227]], "relaxed_in": "r²SCAN", "before_relaxation": {"source": "a measured one from the Crystallography Open Database", "space_group": "P2_1/c", "cell": {"a": 7.598, "b": 10.669, "c": 18.943, "beta": 106.16}, "sites": [["Sr", "4e", 0.0105, 0.1214, 0.1467], ["Sr", "4e", 0.0707, 0.6221, 0.1443], ["Sr", "4e", 0.1926, 0.1281, 0.5516], ["Sr", "4e", 0.2138, 0.8769, 0.0652], ["Sr", "4e", 0.2548, 0.6292, 0.771], ["Sr", "4e", 0.2743, 0.1272, 0.7796], ["Sr", "4e", 0.4794, 0.6268, 0.4165], ["Sr", "4e", 0.4805, 0.1249, 0.4232], ["Mn", "4e", 0.2041, 0.1283, 0.9374], ["Mn", "4e", 0.2035, 0.6212, 0.931], ["Mn", "4e", 0.4571, 0.6284, 0.2507], ["N", "4e", 0.0053, 0.6256, 0.8524], ["N", "4e", 0.0264, 0.1384, 0.8537], ["N", "4e", 0.1506, 0.1256, 0.0198], ["N", "4e", 0.1696, 0.6204, 0.0197], ["N", "4e", 0.258, 0.616, 0.2842], ["N", "4e", 0.3489, 0.0616, 0.2], ["N", "4e", 0.419, 0.7346, 0.181], ["N", "4e", 0.4227, 0.1191, 0.933], ["N", "4e", 0.4317, 0.6248, 0.9239]]}}, "notes_on_the_results": {"notes": ["DFT reaches this structure both by itself and after a learned potential has taken the relaxation's first steps. No distortion of lower symmetry was looked for, except any that an order of spins or orbitals brings, so the crystal may be unstable against one.", "Through its 5 to 7 N, each Sr shares faces with 0 to 5 Sr, edges with 3 to 6 Sr and 0 to 2 Mn, and corners with 6 to 9 Sr and 2 to 5 Mn. Through their 3 N, Mn1 and Mn2 each share edges with 3 Sr, and corners with 9 Sr. Through its 3 N, Mn3 shares edges with 3 Sr, and corners with 8 Sr.", "The relaxed crystal is itself among the listed phases, one from the Materials Project, and the Materials Project or the COD lists a sample in its space group.", "Calculated moments can open a gap as narrow as this crystal's in one that is really a metal, as r²SCAN's do in TaSe₂, though a real gap may also be wider."]}, "run_times": {"relaxation_and_ground_state": ["The learned potential PET-OMat, first guess at the structure, which DFT may not use (80 atoms): 14 s on 4 vCPUs (Intel Xeon).", "r²SCAN single point, 60 runs: from 15 s (80 atoms, 12 k-points, light settings) to 4.9 min (160 atoms, 9 k-points, spin-polarised, light settings) on 16 vCPUs, summing to 99 min.", "r²SCAN single point, 16 runs (80 atoms, 12 k-points, spin-polarised, light settings): 77 s to 8.4 min each on 4 vCPUs, summing to 59 min.", "r²SCAN single point, 12 runs (spin-polarised): from 4 s (80 atoms, 18 k-points, light settings) to 8 s (80 atoms, 36 k-points) on one H100 GPU, summing to 62 s.", "r²SCAN relaxation, 3 runs (80 atoms, spin-polarised): from 70 s (8 k-points, 6 steps) to 5.0 min (30 k-points, 13 steps) on 16 vCPUs, summing to 10 min.", "r²SCAN relaxation, 2 runs (spin-polarised): 8 s (80 atoms, 16 k-points, 8 steps) and 14 s (160 atoms, 8 k-points, 7 steps) on one H100 GPU.", "r²SCAN single point with band energies, 2 runs (160 atoms, 18 k-points, spin-polarised): 6.6 min (bands at 21 k-points) and 14 min (bands at 54 k-points) on 16 vCPUs (AMD EPYC).", "r²SCAN single point with band energies (160 atoms, 18 k-points, bands at 57 k-points, spin-polarised): 26 s on one H100 GPU.", "Together these used 39 vCPU-hours and 1.8 min of an H100."]}}